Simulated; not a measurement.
{"formula": "IrSeBr", "space_group": "P3m1", "property": "refractive index and optical absorption", "method": {"name": "r²SCAN+rVV10 by independent particles, moved to HSE06's gap, without excitons, local fields, phonons or spin–orbit coupling", "program": "dft", "known_error": "In our tests on 54 crystals with direct gaps over 1.2 eV, it missed the refractive index measured below the gap by 3% on average, while Abbe numbers were about a quarter too high, and absorption near the edge was often only half the measured."}, "notes": ["Local fields would lower the index and the absorption most for light polarised perpendicular to its layers. In our tests on four layered semiconductors, that index less the one within the layers was 0.2 to 0.6 too high, so a large birefringence may be half the real one, and a small one many times too small or of the wrong sign. If p, d or f levels of Ir form a band edge, spin–orbit coupling mixes them, which can brighten a weak or forbidden transition, though not one that parity forbids.", "The onsets share the error of HSE06's gap. In our tests on nine compounds of Pd, Pt or Ir without moments, none an oxide, fluoride or chloride, HSE06 missed the measured gap by 0.3 eV on average, either way.", "Coordinates of k are in the reciprocal axes of the conventional cell.", "The remaining notes are on the crystal's structure and ground state.", "In our tests on compounds of Rh, Ir, Pd, Pt or Au with oxygen or a halogen, the gap in r²SCAN+rVV10 was typically 30 to 50% narrower than HSE06's, which may itself be too wide.", "With spin–orbit coupling a gap in r²SCAN+rVV10 is usually too narrow, so it needn't be nearer the real one than the gap without."], "caution": "Some of these results are doubtful; see the notes after them.", "values": {"refractive_index_at_long_wavelengths": 3.0, "electronic_permittivity": 9.02, "refractive_index_at_589_nm": 3.5, "refractive_index_at_589_nm_by_polarisation": {"across c": 3.67, "along c": 3.13}, "birefringence_at_long_wavelengths": 0.482, "birefringence_at_589_nm": 0.537, "abbe_number": null, "onset_of_direct_absorption_at_1_per_μm_eV": 2.31, "onset_above_band_gap_eV": 0.12, "onset_of_direct_absorption_at_10_per_μm_eV": 2.48, "direct_absorption_at_589_nm_per_μm": 0, "efficiency_of_an_ideal_solar_cell_0.5_μm_thick_by_direct_absorption_percent": 15.0}, "structure": {"cell": {"a": 3.626, "c": 5.955}, "sites": [["Ir", "1a", 0, 0, 0], ["Se", "1b", "1/3", "2/3", 0.2079], ["Br", "1c", "2/3", "1/3", 0.7334]], "relaxed_in": "r²SCAN+rVV10", "starting_structure": "a calculated one from the Alexandria database"}, "ground_state": {"method": "r²SCAN+rVV10", "program": "dft", "energy_above_hull_meV_per_atom": 54, "magnetic_order": "none"}, "notes_on_the_results": {"notes": ["Every transition is moved up by 0.73 eV, which makes the least direct gap 2.31 eV, as in HSE06. The band gap in HSE06 is 2.19 eV, and without phonons nothing is absorbed between the two.", "The transition across r²SCAN+rVV10's least direct gap, at a point near k = (0.01, 0.24, 0.34), is weak: its Kane energy 2|p|²/m is 0.57 eV, as a mean over polarisations (0.26 across c and 1.2 along c). The first transition at that point whose mean Kane energy is 1 eV or more lies 1.46 eV higher.", "The polarisations' onsets lie close together: their spread, from where one reaches 1 per μm to where all do, is 0.02 eV.", "Up to 9 eV, the mean ε₂, smoothed by 0.1 eV, has peaks of 13 at 3.4 eV, 12 at 4.0 eV and 9.8 at 6.5 eV.", "The mean index rises by 0.7174 from 656 to 486 nm, for an Abbe number of 3.5, which doesn't count, since the crystal absorbs at or near those wavelengths.", "Sunlight (AM1.5G) offers 10.8 mA/cm² above the band gap of 2.19 eV, of which a film 500 nm thick on a mirror, with no reflection at its front, absorbs 8.6 by direct transitions. With only the radiative loss of a perfect absorber with that gap, a film's efficiency would be 15.0%.", "Spin–orbit coupling, which is left out, narrows the least direct gap by 0.43 eV, and may move the onsets by as much. The absorption at 589 nm could then be much stronger. A solar cell's efficiency could be far from this one.", "The remaining notes are on the crystal's structure and ground state.", "The crystal's relaxation began in space group Cm with 3 atoms in the primitive cell, and ended within 0.03 Å of the higher symmetry of space group P3m1."]}, "run_times": {"this_property": ["HSE06 single point with band energies (3 atoms, 288 k-points, bands at 3 k-points): 17 s on 16 vCPUs (Intel Xeon).", "r²SCAN+rVV10 single point with independent-particle optics (3 atoms, 288 k-points, 39 bands, k·p interpolation between the k-points): 21 s on 4 vCPUs (Intel Xeon).", "r²SCAN+rVV10 single point with independent-particle optics (3 atoms, 288 k-points, 1 k-point for the optics, 11 empty bands): 13 s on 4 vCPUs (Intel Xeon).", "Together these used 6.8 vCPU-minutes."]}}